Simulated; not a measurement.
{"formula": "Pd2Ge", "space_group": "P4/nmm", "property": "Bader charges", "method": {"name": "r²SCAN, with Bader's analysis of the density", "program": "our DFT code", "known_error": "In our tests on over 100 crystals, our DFT code's and VASP's mean charges of an element differed by 0.01 e in the median, and by about 0.3 e at most, in perchlorates, where our DFT code's match a calculation with all the electrons."}, "notes": ["Sites are numbered by element in the order of the structure's list, and are given only where an element's atoms differ by 0.05 e or more.", "A Bader charge is not an oxidation state: in a salt it's usually smaller, and in an alloy it also counts how the atoms share the space.", "Our own script averages the atoms' charges, and gives any maximum of the density on a bond between two like atoms of a non-metal or metalloid to those atoms.", "Electrons between the atoms, as in an electride, count as an atom's unless the density has a maximum there."], "values": {"mean_charges_e": {"Pd": -0.22, "Ge": 0.44}, "charges_of_unlike_sites_e": {"Pd1": -0.29, "Pd2": -0.15}, "mean_basin_volumes_Å3": {"Pd": 16.4, "Ge": 13.6}}, "structure": {"origin_choice": 2, "cell": {"a": 3.806, "c": 6.412}, "sites": [["Pd", "2a", 0.75, 0.25, 0], ["Pd", "2c", 0.25, 0.25, 0.3661], ["Ge", "2c", 0.25, 0.25, 0.7414]], "relaxed_in": "r²SCAN", "starting_structure": "a calculated one from the Alexandria database"}, "ground_state": {"method": "r²SCAN", "program": "our DFT code", "energy_above_hull_meV_per_atom": 47, "magnetic_order": "none"}, "notes_on_the_results": {"notes": ["The remaining notes are on the crystal's structure and ground state.", "The crystal lies 47 meV per atom above another structure of this formula, one from the Materials Project in space group P-62m."]}, "run_times": {"this_property": ["Our DFT code, r²SCAN single point with Bader charges (6 atoms, 968 k-points): 17 s on 4 vCPUs (AMD EPYC)."]}}